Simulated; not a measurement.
{"material": "Fm-3m La(110) on Pnma PtSi(101)", "family": "joints between two conductors", "design": {"substrate": "PtSi", "film": "La Fm-3m", "fit": 1}, "method": "One abrupt interface between two stoichiometric slabs in vacuum, at 0 K, with the film strained to the substrate. Indices are on the axes of each space group's standard setting. Each crystal was relaxed beforehand in r²SCAN+rVV10 in VASP. The learned potential PET-MAD ranked its faces and endings, and with D3 chose the arrangement, and but for magnetic metals and some other magnets set the film's thinning and inner displacements and each slab's far face, which DFT holds as they are. r²SCAN+rVV10 in our DFT code (PAW, 480 eV, dipole correction) relaxed up to 6 Å on each side of the interface, and the same atoms of each slab alone, for up to three pairs of endings. The values are those of the pair with the highest work of separation less the cost of its two cuts, which is the potential's less what the bare slabs gain in DFT.", "check_against_measurements": {"summary": "The works were compared with published values for 30 pairs. The 6 pairs of solid elements, whose values rest on estimated surface energies, were 0.27 J/m² off (root mean square), but the 24 of a metal on a carbide, nitride or boride, mostly measured as liquid drops and then raised by 28% (the median by which the solid metals' calculated surface energies exceed their liquids' measured surface tensions), were 1.3 J/m² too high on average, and their differences hardly beat predicting none (1.15 against 1.26 J/m²). The work functions of 41 faces, nearly all of elements, were 0.31 eV off, and 0.11 eV too low on average. Works between other compounds, and the distance, are unchecked. About a fifth of the library was added after this comparison: most of its magnets, ordered alloys and semimetals, every crystal of over 24 atoms, and those with Pr, Nd or a noble gas.", "properties": {"work of separation": {"bar": "missed, with an error in a change of 1.18 J/m², against a bar of 0.45 and 1.44 for predicting no change", "least_change_taken_as_resolved": "1.45 J/m²"}, "contact potential": {"bar": "missed, with an error in a change of 0.41 eV, against a bar of 0.30 and 0.82 for predicting no change", "least_change_taken_as_resolved": "0.45 eV"}}}, "warnings": ["Nothing tests how far the two crystals would react in time, or whether this interface could be grown. Other faces, endings or oxygen contents can give very different values."], "caution": "Some of these results are doubtful; see the notes after them.", "substrate": {"formula": "PtSi", "space_group": "Pnma", "lattice_lengths_A": [5.611, 3.606, 5.932], "face": "(101)", "cells_in_the_ending": 1, "outer_planes_before_relaxing": "Pt₂Si, Si at 0.9 Å, Si at 1.7 Å, Pt₂Si at 2.5 Å", "on_the_relaxed_bare_face": "each element's outermost atom lies at a depth of 0.0 Å for Si and 0.1 Å for Pt", "bare_work_function_eV": 5.13}, "film": {"formula": "La", "space_group": "Fm-3m", "lattice_lengths_A": [5.255, 5.255, 5.255], "face": "(110)", "cells_in_the_ending": 1, "outer_planes_before_relaxing": "La, La at 1.9 Å", "note": "The lattice lengths are the unstrained crystal's, and the bare levels the strained film's.", "bare_work_function_eV": 2.92}, "fit": "3 cells of La(110) on 2 of PtSi(101), with [1-10] along [010], in 58.9 Å² and 69 atoms; the film is strained by +3.6% and −2.9% in the plane and −1.1% along its normal", "values": {"work_of_separation_J_per_m2": 3.22, "shortest_distance_across_A": 2.96, "contact_potential_eV": -2.21}, "standard_errors": {}, "definitions": {"work_of_separation_J_per_m2": "The energy to part the interface into two relaxed slabs, with the film still strained.", "shortest_distance_across_A": "The shortest distance between an atom of the substrate and one of the film.", "contact_potential_eV": "The film's work function less the substrate's, on the bare faces that join."}, "search": ["the learned potential PET-MAD, with D3's dispersion, relaxed 32 placings, and has a work of separation of 3.13 J/m² for this one", "PtSi ends, before relaxing and in one cell of its face, in Pt₂Si, Si at 0.9 Å, Si at 1.7 Å, Pt₂Si at 2.5 Å"], "other_endings": [], "bonding": "shortest distance across 2.96 Å (La–Si, the film's atom first); contacts within 1.17 times their covalent radii and 0.7 Å of both atoms' shortest: La–Si 15.3 per nm² at 2.96–3.62 Å, La–Pt 23.8 per nm² at 2.98–3.63 Å", "structure": {"cell_A": [[3.606, 0.0, 0.0], [0.0, 16.33, 0.0], [0.0, 0.0, 35.84]], "symbols": "Pt Pt Si Si Si Si Pt Pt Pt Pt Si Si Si Si Pt Pt Pt Pt Si Si Si Si Pt Pt Pt Pt Si Si Si Si Pt Pt Pt Pt Si Si Si Si Pt Pt Pt Pt Si Si Si Si Pt Pt La La La La La La La La La La La La La La La La La La La La La", "substrate_atoms": 48, "positions_from_the_learned_potential_A": [[2.7, 4.35, 6.63], [0.9, 0.2, 6.67], [0.9, 5.94, 6.54], [0.9, 2.58, 7.2], [2.7, 0.48, 8.1], [2.71, 5.23, 8.78], [2.7, 2.79, 9.03], [0.91, 6.8, 9.06], [2.71, 0.4, 10.55], [0.9, 4.45, 10.61], [0.9, 2.04, 10.73], [0.9, 6.82, 11.43], [2.7, 4.74, 12.2], [2.72, 1.38, 12.85], [2.7, 7.12, 13.05], [0.92, 3.04, 13.05], [2.74, 4.76, 14.62], [0.9, 0.64, 14.52], [0.93, 6.38, 14.89], [0.92, 2.98, 15.48], [2.71, 0.9, 16.23], [2.73, 5.73, 16.96], [2.71, 3.18, 17.01], [0.93, 7.34, 17.17], [2.7, 12.52, 6.63], [0.9, 8.37, 6.67], [0.9, 14.11, 6.54], [0.9, 10.74, 7.2], [2.7, 8.65, 8.1], [2.71, 13.4, 8.78], [2.7, 10.95, 9.03], [0.91, 14.97, 9.06], [2.71, 8.56, 10.55], [0.9, 12.61, 10.61], [0.9, 10.2, 10.73], [0.9, 14.99, 11.43], [2.7, 12.91, 12.2], [2.71, 9.53, 12.92], [2.7, 15.28, 13.02], [0.9, 11.16, 13.09], [2.71, 12.91, 14.59], [0.91, 8.81, 14.69], [0.91, 14.52, 14.76], [0.9, 11.18, 15.54], [2.73, 9.04, 16.52], [2.65, 13.96, 17.0], [2.7, 11.57, 17.1], [0.84, 15.54, 16.94], [2.87, 15.91, 29.3], [1.05, 13.2, 27.74], [2.87, 15.94, 25.92], [1.07, 13.22, 24.1], [2.6, 15.68, 22.12], [0.83, 13.34, 19.52], [2.31, 0.58, 19.16], [2.87, 10.47, 29.3], [1.05, 7.75, 27.74], [2.87, 10.5, 25.92], [1.07, 7.77, 24.1], [2.78, 10.72, 22.23], [2.79, 7.55, 19.96], [0.93, 10.07, 18.94], [2.87, 5.02, 29.3], [1.05, 2.31, 27.74], [2.87, 5.05, 25.92], [1.07, 2.33, 24.1], [2.54, 5.34, 22.45], [3.43, 2.53, 21.41], [0.92, 4.5, 19.14]], "relaxed_positions_A": [[2.7, 4.35, 6.63], [0.9, 0.2, 6.67], [0.9, 5.94, 6.54], [0.9, 2.58, 7.2], [2.7, 0.48, 8.1], [2.71, 5.23, 8.78], [2.7, 2.79, 9.03], [0.91, 6.8, 9.06], [2.71, 0.4, 10.55], [0.9, 4.45, 10.61], [0.9, 2.04, 10.73], [0.9, 6.82, 11.43], [2.7, 4.74, 12.2], [2.71, 1.39, 12.86], [2.7, 7.15, 13.04], [0.9, 3.06, 13.07], [2.72, 4.81, 14.6], [0.92, 0.63, 14.54], [0.91, 6.41, 14.92], [0.9, 3.0, 15.48], [2.73, 0.93, 16.23], [2.71, 5.74, 17.03], [2.7, 3.24, 16.99], [0.91, 7.37, 17.23], [2.7, 12.52, 6.63], [0.9, 8.37, 6.67], [0.9, 14.11, 6.54], [0.9, 10.74, 7.2], [2.7, 8.65, 8.1], [2.71, 13.4, 8.78], [2.7, 10.95, 9.03], [0.91, 14.97, 9.06], [2.71, 8.56, 10.55], [0.9, 12.61, 10.61], [0.9, 10.2, 10.73], [0.9, 14.99, 11.43], [2.7, 12.91, 12.2], [2.69, 9.54, 12.92], [2.71, 15.3, 13.01], [0.88, 11.17, 13.09], [2.69, 12.93, 14.58], [0.9, 8.82, 14.7], [0.89, 14.54, 14.81], [0.88, 11.21, 15.52], [2.7, 9.07, 16.5], [2.62, 13.97, 17.01], [2.69, 11.58, 17.07], [0.8, 15.54, 17.02], [2.96, 15.78, 29.66], [1.15, 13.06, 28.09], [2.97, 15.81, 26.27], [1.16, 13.08, 24.45], [2.76, 15.51, 22.45], [0.81, 13.38, 19.6], [2.28, 0.7, 19.15], [2.96, 10.33, 29.66], [1.15, 7.62, 28.09], [2.97, 10.36, 26.27], [1.16, 7.64, 24.45], [2.88, 10.42, 22.47], [2.75, 7.48, 20.02], [0.92, 10.1, 18.96], [2.96, 4.89, 29.66], [1.15, 2.18, 28.09], [2.97, 4.92, 26.27], [1.16, 2.2, 24.45], [2.72, 5.18, 22.47], [3.67, 2.19, 21.7], [0.91, 4.43, 19.21]], "largest_force_eV_per_A": 0.068}, "notes_on_the_results": {"warnings": ["The joined cell has rearranged, moving an atom of La in La by 2.2 Å, and another search could end elsewhere.", "Alone, the slab of La has rearranged, moving an atom of La by 1.8 Å, much as in the joined cell. Its bare levels are that slab's, and the work is measured against it."]}, "run_times": ["structure search with the learned potential PET-MAD and D3 (69 atoms): 155 s on 16 vCPUs (AMD EPYC).", "r²SCAN+rVV10 relaxation of a slab in our DFT code, 3 runs (21 to 69 atoms): 65 to 447 s each on 16 vCPUs (AMD EPYC).", "r²SCAN+rVV10 single point of a slab in our DFT code, 3 runs (21 to 69 atoms): 24 to 176 s each on 16 vCPUs (AMD EPYC)."]}